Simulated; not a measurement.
{"formula": "CuAlTe2", "space_group": "I-42d", "property": "relaxed structure and ground state", "method": {"name": "revPBE", "program": "dft", "in_general": "The crystal is relaxed with density functional theory in a plane-wave PAW code, using revPBE, a GGA functional, with spin. DFT starts from a learned potential's guess (PET-MAD or PET-OMat) where that lies near the starting structure, and from the starting structure too where the guess goes far. A few collinear magnetic orders are tried wherever a moment survives, and the relaxation keeps the starting symmetry unless such an order lowers it. All this is at 0 K, for perfectly ordered crystals, without zero-point energy, spin–orbit coupling, a Hubbard U or long-range dispersion forces.", "caveats": ["Spin–orbit coupling, which is left out, may narrow this gap. In our tests on 257 tellurides, pooled over methods from PBE and r²SCAN to hybrids and G₀W₀, it took 0.2 eV off the gap in the median, and up to 0.6."]}, "structure": {"cell": {"a": 6.145, "c": 12.193}, "sites": [["Cu", "4a", 0, 0, 0], ["Al", "4b", 0, 0, 0.5], ["Te", "8d", 0.243, 0.25, 0.125]], "relaxed_in": "revPBE", "starting_structure": "a calculated one from the Materials Project", "before_relaxation": {"space_group": "I-42d", "cell": {"a": 6.035, "c": 12.012}, "sites": [["Cu", "4a", 0, 0, 0], ["Al", "4b", 0, 0, 0.5], ["Te", "8d", 0.2416, 0.25, 0.125]]}}, "values": {"volume_Å3_per_atom": 28.78, "density_g_per_cm3": 4.99, "formation_energy_eV_per_atom": -0.354, "band_gap_eV": 0.97, "least_direct_gap_eV": 0.97, "magnetic_order": "none"}, "measured": ["Measured at an unlisted temperature: a = 5.976 Å and c = 11.804 Å (Hahn et al., Zeitschrift für anorganische und allgemeine Chemie 271, 153, 1953; COD 1542203). The relaxed volume is 9.2% larger. Only the cell is compared, since that entry's coordinates are uncertain."], "notes_on_the_results": {"notes": ["Relaxed CuAlTe₂: space group I-42d, 8 atoms in the primitive cell, 28.78 Å³ per atom, 4.99 g/cm³", "Neighbours: Cu has 4 Te at 2.63 Å [CuTe₄ tetrahedron]. Al has 4 Te at 2.68 Å [AlTe₄ tetrahedron]. Te has 2 Cu at 2.63 Å and 2 Al at 2.68 Å.", "Formation energy: −0.354 eV per atom, from fcc Cu (space group Fm-3m), fcc Al (space group Fm-3m) and trigonal Te (space group P3_121).", "Magnetism: no moments survive from a start with parallel spins.", "Band gap (revPBE): 0.97 eV, direct, at Γ. Spin–orbit coupling, which is left out, may narrow this gap. In our tests on 257 tellurides, pooled over methods from PBE and r²SCAN to hybrids and G₀W₀, it took 0.2 eV off the gap in the median, and up to 0.6."]}, "run_times": {"this_calculation": ["revPBE single point, 3 runs (8 atoms): from 9 s (6×6×6 k-mesh) to 11 s (75 k-points, spin-polarised) on 4 vCPUs (AMD EPYC), summing to 29 s.", "revPBE relaxation, 2 runs (8 atoms, 75 k-points): 8 s (2 steps) and 9 s (6 steps) on 4 vCPUs (AMD EPYC).", "revPBE single point with band energies, 2 runs (8 atoms, 5×5×5 k-mesh): 7 s (bands at 3 k-points) and 16 s (bands at 70 k-points) on 4 vCPUs (AMD EPYC).", "Together these used 4.6 vCPU-minutes."]}}